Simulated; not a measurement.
{"formula": "BaPdInGa", "space_group": "R3m", "property": "optical response and colour of a metal", "method": {"name": "r²SCAN", "program": "dft", "known_error": "In our tests on 21 metals, its reflectance near 633 nm missed the measured one by 4 percentage points in the median, but by 19 to 28 in copper, TiN and AuAl₂, and in an earlier test by 38 in VN."}, "notes": ["The spectrum is that of independent particles, without local fields or spin–orbit coupling. The free electrons' damping isn't calculated, but taken as 0.1 eV. The transitions between bands are smeared by 0.1 eV, and their lifetimes, which would smooth peaks and dips, are left out.", "A reflectance is a flat surface's at normal incidence, and the colour is that of its mirror reflection in daylight. They and ε are means over polarisations. The film is free-standing and has that mean ε, and the sunlight is AM1.5G. The sphere is far smaller than the wavelength, and a value for a range is a mean over photon energy. The dip is the lowest clear local minimum from 390 to 750 nm, and its place is only rough.", "The lowest plasmon is taken as the first energy at which ε₁ rises through zero with an ε₂ under 2, or under 5 if that zero is sharp. The strongest peak of energy loss can lie far higher."], "values": {"unscreened_plasma_energy_of_free_electrons_eV": 4.37, "least_unscreened_plasma_energy_over_polarisations_eV": 3.1, "polarisation_of_plasmon_and_onset": "across c", "lowest_plasmon_eV": 2.51, "interband_onset_eV": null, "width_of_clear_window_above_plasmon_eV": 0.0, "reflectance_percent": {"450 nm": 28, "550 nm": 55, "633 nm": 62, "650 nm": 61}, "permittivity_at_633_nm": {"ε1": -7.0, "ε2": 9.5}, "dip_in_reflectance": {"wavelength_nm": 480, "reflectance_percent": 25}, "interband_ε2": {"0.5 eV": 45, "0.75 eV": 25, "1 eV": 21, "1.25 eV": 25, "1.5 eV": 15, "2 eV": 8.4, "3 eV": 8.3, "5 eV": 4.8}, "plasmonic_quality_−ε1/ε2_at_633_nm": 0.73, "colour_CIELAB": {"L*": 77, "a*": 3, "b*": 29, "C*": 30}, "sunlight_absorbed_by_an_opaque_piece_percent": 44, "daylight_through_a_10_nm_film_percent": 54, "width_of_hyperbolic_range_eV": 0.0, "absorption_of_a_small_sphere_in_water_um2_per_um3": {"400 to 700 nm": 27, "700 to 1350 nm": 6.4}, "mean_interband_ε2_from_800_to_2500_nm": 24}, "structure": {"cell": {"a": 4.511, "c": 18.39}, "sites": [["Ba", "3a", 0, 0, 0], ["Pd", "3a", 0, 0, 0.1944], ["In", "3a", 0, 0, 0.8018], ["Ga", "3a", 0, 0, 0.5388]], "relaxed_in": "r²SCAN", "starting_structure": "a calculated one from the Alexandria database"}, "ground_state": {"method": "r²SCAN", "program": "dft", "energy_above_hull_meV_per_atom": 100, "magnetic_order": "none"}, "notes_on_the_results": {"notes": ["The free electrons' plasma energy is 4.37 eV (4.9 across c and 3.1 along c). The plasmon is given for light polarised across c, where the crystal conducts best. With the transitions between bands, the lowest plasmon lies at 2.51 eV, where that polarisation's ε₁ rises through zero and ε₂, with the free electrons' part, is 3.7. With such a loss a zero counts only if its width is under a fifth of its energy, and this one's width is 0.40 eV. By axis, the lowest plasmons are: 2.51 eV across c and none under 8 eV (a zero at 0.85 eV is too damped) along c.", "Up to 8 eV, the mean ε₂ of the transitions between bands has a local peak of 12 at 3.6 eV. For light polarised across c, the ε₂ of the transitions between bands is already over 1 at 0.3 eV, the lowest energy that is looked at, so no onset is given. It is over 1 at the plasmon, so no clear window, in which it would stay under 1, opens there.", "At 633 nm, by axis, ε is −11 + 8.7i across c and 0.67 + 11i along c. Depending on the polarisation, it reflects 71% across c and 43% along c, a contrast of 29 points by the unrounded values.", "Between 0.5 and 5 eV, a small sphere of it in water absorbs with its most prominent peak at 2.36 eV, where its cross-section for each volume is 55 μm² per μm³ and ε is −3.0 + 3.6i for the polarisation that absorbs most. By 5 eV that cross-section has risen further, to 90. The sphere's plasmon needs ε₁ near −3.5 and a small ε₂.", "From 4.35 eV to 5.74 eV, ε₁ is negative for one polarisation and positive for another, and that is the widest of several such stretches. But to count as hyperbolic it has to be larger in size than ε₂ in both, and no such range is 0.05 eV wide. Within that stretch it comes nearest at 5.40 eV, where ε is −1.5 + 3.5i across c and 1.5 + 5.4i along c."]}, "run_times": {"this_property": ["r²SCAN single point with independent-particle optics (4 atoms, 675 k-points, 69 bands, k·p interpolation between the k-points): 55 s on 4 vCPUs (Intel Xeon)."]}}